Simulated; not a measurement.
{"formula": "La3ZnGa2", "space_group": "P-3m1", "property": "relaxed structure and formation energy", "method": {"name": "r²SCAN", "program": "dft", "known_error": "On alloys and other crystals with few anions or none in our tests, it missed measured formation enthalpies by 0.05 eV per atom and volumes by 1.5% on average. Its competing phases and elements may have used any of our builds. Put on one zero, their energies agreed within 0.13 meV per atom in nine of ten, but about one magnetic run in fifty ended in another state."}, "notes": ["A learned potential took the relaxation's first steps, and DFT finished it. No distortion of lower symmetry was looked for, except any that an order of spins or orbitals brings, so the crystal may be unstable against one.", "The hull is built from a list of measured and predicted phases of these elements, in the same method. Most of those were relaxed by a learned potential and then loosely by DFT, which in a few left the potential's cell as it was.", "The states at the Fermi level are averaged over about 0.1 eV.", "A label such as La1 counts that element's sites, in the structure's order.", "The formation energy is relative to double hcp La, hcp Zn and α-Ga.", "Our list of phases has no other structure of this formula, so none was compared."], "values": {"formation_energy_eV_per_atom": -0.532, "energy_above_hull_meV_per_atom": 41, "cohesive_energy_eV_per_atom": 3.69, "band_gap_eV": 0.0, "states_at_fermi_level_per_eV_per_atom": 0.84, "unenhanced_sommerfeld_coefficient_mJ_per_K2_per_mol_of_atoms": 1.98, "density_g_per_cm3": 6.41, "volume_Å3_per_atom": 26.82, "magnetic_order": "none", "dimensions_of_bonding": 3, "is_polar": false, "nearest_neighbours_Å": {"La–Ga": 3.21, "La–Zn": 3.25}, "neighbours": {"La1": "5 Ga (3 at 3.24, 1 at 3.25 and 1 at 3.28 Å), 3 Zn at 3.26 Å and 6 La (3 at 3.78 and 3 at 3.79 Å)", "La2": "1 Zn at 3.25 Å, 7 Ga (3 at 3.26, 3 at 3.30 and 1 at 3.32 Å) and 6 La (3 at 3.75 and 3 at 3.78 Å)", "La3": "4 Ga (1 at 3.21 and 3 at 3.26 Å), 4 Zn at 3.28 Å and 6 La (3 at 3.75 and 3 at 3.79 Å)", "Zn": "8 La (1 at 3.25, 3 at 3.26 and 4 at 3.28 Å)", "Ga1, Ga2 and Ga3": "8 La at 3.21 to 3.32 Å"}, "shortest_distances_of_other_pairs_Å": {"Zn–Ga": 3.71, "Ga–Ga": 3.82}, "lowest_mixture_of_other_formulas": [{"formula": "LaGa", "space_group": "Cmcm", "share_of_atoms": 0.417, "formation_energy_eV_per_atom": -0.69, "structure_is_from": "the Materials Project"}, {"formula": "La5Ga3", "space_group": "P4/ncc", "share_of_atoms": 0.333, "formation_energy_eV_per_atom": -0.557, "structure_is_from": "the Materials Project"}, {"formula": "LaZn2", "space_group": "Imma", "share_of_atoms": 0.25, "formation_energy_eV_per_atom": -0.4, "structure_is_from": "the Materials Project"}], "energy_above_that_mixture_meV_per_atom": 41}, "structure": {"cell": {"a": 5.334, "c": 13.062}, "sites": [["La", "2c", 0, 0, 0.2491], ["La", "2d", "1/3", "2/3", 0.0816], ["La", "2d", "1/3", "2/3", 0.582], ["Zn", "2d", "1/3", "2/3", 0.3308], ["Ga", "1a", 0, 0, 0], ["Ga", "1b", 0, 0, 0.5], ["Ga", "2d", "1/3", "2/3", 0.8274]], "relaxed_in": "r²SCAN", "before_relaxation": {"source": "a calculated one from the Alexandria database", "space_group": "P-3m1", "cell": {"a": 5.326, "c": 13.081}, "sites": [["La", "2c", 0, 0, 0.2488], ["La", "2d", "1/3", "2/3", 0.0824], ["La", "2d", "1/3", "2/3", 0.5831], ["Zn", "2d", "1/3", "2/3", 0.3327], ["Ga", "1a", 0, 0, 0], ["Ga", "1b", 0, 0, 0.5], ["Ga", "2d", "1/3", "2/3", 0.8289]]}}, "notes_on_the_results": {"notes": ["The relaxed crystal is itself among the listed phases, one from Alexandria.", "No lower state came from starting with parallel or opposed spins."]}, "run_times": {"relaxation_and_ground_state": ["The learned potential PET-MAD, first guess at the structure, which DFT may not use (12 atoms): 11 s on 4 vCPUs (Intel Xeon).", "r²SCAN single point, 11 runs (12 atoms): from 14 s (144 k-points, light settings) to 38 s (144 k-points, spin-polarised, light settings) on 4 vCPUs (AMD EPYC), summing to 4.9 min.", "r²SCAN relaxation (12 atoms, 144 k-points, 5 steps): 10 s on 16 vCPUs (AMD EPYC).", "r²SCAN single point with band energies (12 atoms, 144 k-points, bands at 102 k-points): 13 s on 16 vCPUs (AMD EPYC).", "Together these used 26 vCPU-minutes."]}}